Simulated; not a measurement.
{"formula": "Gd2O2BrCl", "space_group": "P4mm", "property": "Bader charges", "method": {"name": "r²SCAN+rVV10, with Bader's analysis of the density", "program": "our DFT code", "known_error": "In our tests on over 100 crystals, our DFT code's and VASP's mean charges of an element differed by 0.01 e in the median, and by about 0.3 e at most, in perchlorates, where our DFT code's match a calculation with all the electrons."}, "notes": ["A Bader charge is not an oxidation state: in a salt it's usually smaller, and in an alloy it also counts how the atoms share the space.", "Our own script averages the atoms' charges, and gives any maximum of the density on a bond between two like atoms of a non-metal or metalloid to those atoms.", "The remaining notes are on the crystal's structure and ground state.", "The gap in r²SCAN+rVV10 is typically 20 to 30% too narrow, by our tests.", "r²SCAN+rVV10 can choose the wrong magnetic order, or give one to a crystal that really has none."], "caution": "The crystal's structure or ground state is in some doubt; see the notes after the results.", "values": {"mean_charges_e": {"Gd": 2.12, "O": -1.35, "Br": -0.75, "Cl": -0.8}, "mean_basin_volumes_Å3": {"Gd": 15.2, "O": 12.0, "Br": 30.1, "Cl": 25.9}}, "structure": {"cell": {"a": 3.906, "c": 7.246}, "sites": [["Gd", "1a", 0, 0, 0], ["Gd", "1b", 0.5, 0.5, 0.3192], ["O", "2c", 0.5, 0, 0.1623], ["Br", "1a", 0, 0, 0.5351], ["Cl", "1b", 0.5, 0.5, 0.8181]], "relaxed_in": "r²SCAN+rVV10", "starting_structure": "a calculated one from the Open Quantum Materials Database"}, "ground_state": {"method": "r²SCAN+rVV10", "program": "our DFT code", "energy_above_hull_meV_per_atom": 9, "magnetic_order": "ferrimagnetic"}, "notes_on_the_results": {"notes": ["The remaining notes are on the crystal's structure and ground state.", "The crystal's strongest bonds, judged by their lengths, formed layers before its relaxation, and now form a three-dimensional network.", "Its opposed Gd moments are equal, as in an antiferromagnet, and it counts as ferrimagnetic only because no symmetry relates their sites."]}, "run_times": {"this_property": ["Our DFT code, r²SCAN+rVV10 single point with Bader charges (6 atoms, 392 k-points, spin-polarised): 67 s on 4 vCPUs (Intel Xeon)."]}}